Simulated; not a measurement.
{"formula": "FeS2", "space_group": "Pa-3", "property": "the electronic and static permittivities, Born charges and optical vibrations at Γ", "method": {"name": "the dielectric response, starting from the crystal as relaxed in B3LYP", "program": "our DFT code", "run_in": "B3LYP", "as_run": ["Our DFT code calculated the response to a field and the vibrations at Γ by perturbation theory in B3LYP, for the relaxed crystal. The force constants come from a coarser k-mesh than usual, and are corrected by the change that r²SCAN shows between the two."], "by_quantity": ["birefringence: B3LYP, of the electrons alone, at long wavelengths; in size", "refractive index: B3LYP, of the electrons alone, at long wavelengths"], "in_general": "Perturbation theory gives the electronic permittivity and, except in most magnets, the Born charges. Where it can't take the ground state's functional, another stands in. Harmonic vibrations give the ions' part. Against measurements, r²SCAN's electronic permittivity was typically 5% off (HSE06's 2%), at worst 31% high or 66% low, and the top frequency 3%. Across 120 crystals, r²SCAN's static permittivity was typically 4% off below 20, and 21% above. Our DFT code gives the electrons' response and force constants. A repeat uses VASP. Our own scripts take slopes where runs give only forces or Berry phases, impose symmetry and sum rules, find the modes, and apply Gonze and Lee's formulas."}, "notes": ["Our DFT code calculated the response to a field and the vibrations at Γ by perturbation theory in B3LYP, for the relaxed crystal. The force constants come from a coarser k-mesh than usual, and are corrected by the change that r²SCAN shows between the two."], "values": {"electronic_permittivity": 9.41, "static_permittivity": 9.9, "refractive_index": 3.067, "birefringence": 0, "lowest_optical_vibration_at_Γ_in_cm⁻¹": 203, "highest_vibration_at_Γ_without_the_longitudinal_shift_in_cm⁻¹": 482, "highest_vibration_at_Γ_with_the_longitudinal_shift_in_cm⁻¹": 482}, "structure": {"cell": {"a": 5.546}, "sites": [["Fe", "4a", 0, 0, 0], ["S", "8c", 0.3898, 0.3898, 0.3898]], "relaxed_in": "B3LYP", "starting_structure": "a measured one from the Crystallography Open Database"}, "notes_on_the_results": {"notes": ["Electronic permittivity ε∞, with the ions held: 9.41. Well below the gap and above the vibrations, the mean gives a refractive index of 3.067.", "Born charges in e, as means over directions: Fe −1.12 (principal values −1.49, −0.94 and −0.94), S +0.56 (principal values +0.32, +0.32 and +1.06).", "Static permittivity, with the ions free and the cell held: 9.87. Of the 0.47 that the ions add to the mean, 0.32 comes from the vibration at 384 cm⁻¹ (kinetic energy 54% Fe and 46% S), 0.06 from that at 264 cm⁻¹ (88% Fe and 12% S) and 0.05 from that at 341 cm⁻¹ (89% S and 11% Fe). The polar vibrations' mean frequency, weighted by what each adds and taken over inverse squares, is 335 cm⁻¹.", "Optical vibrations at Γ, without the longitudinal shift, in cm⁻¹: 203, 208* (×3), 230 (×2), 264* (×3), 325, 333* (×3), 338 (×2), 339 (×3), 340 (×2), 341* (×3), 346 (×3), 384* (×3), 451, 482 (×3). Those marked * are infrared-active. The lowest one's kinetic energy is 70% Fe and 30% S, and the highest one's 100% S. With the field that a long polar wave brings, the polar vibrations reach 391 cm⁻¹ at most, so the highest frequency is still the 482 of one that isn't polar."]}, "run_times": {"this_calculation": ["Our DFT code, B3LYP DFPT Γ-point phonons with their ground state (12 atoms, 32 k-points): 7.1 min on 16 vCPUs (Intel Xeon).", "Our DFT code, r²SCAN DFPT Γ-point phonons with their ground state (12 atoms, 32 k-points): 2.2 min on 4 vCPUs (Intel Xeon).", "Our DFT code, r²SCAN DFPT Γ-point phonons with their ground state (12 atoms, 128 k-points): 1.8 min on 16 vCPUs (Intel Xeon).", "Our DFT code, B3LYP single point (12 atoms, 54 k-points): 23 s on 16 vCPUs (Intel Xeon).", "Our DFT code, B3LYP DFPT permittivity and Born charges with their ground state (12 atoms, 54 k-points): 5.7 min on 16 vCPUs (Intel Xeon).", "Together these used 4.1 vCPU-hours."]}}